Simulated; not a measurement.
{"formula": "CaAlO(BO3)", "space_group": "Ccc2", "property": "point defect", "of": {"defect": "Si on B's site"}, "method": {"name": "HSE06 supercell at one k-point, with the atoms held where r²SCAN left them after a search in PBEsol, and corrected for its size", "program": "VASP 6.6.1, with our DFT code for the band gap and the permittivities, and pydefect 0.10.1 for the correction", "known_error": "Twenty donors' levels were 0.13 eV from measured ones on average, but the eight deeper than 0.1 eV were 0.3 off and the worst 1.2."}, "notes": ["Charges from +1 to −1 were calculated, in a supercell of 84 atoms whose images lie 10.1 Å apart. There, at one mean-value k-point, away from Γ, VASP relaxed eleven defect structures with PBEsol, and then, with r²SCAN, the best at each charge that the defect held. A relaxation stops, often at its first step in the second functional, once it is predicted to gain under 4 meV more in the first or 8 meV in the second, and that gain is counted. One that runs out of steps may have up to 50 meV left. The size correction (after Kumagai and Oba) uses a static permittivity of 5.4 to 8.5 by axis.", "Only the nearest neighbours are listed, so longer bonds may be left out.", "The remaining notes are on the crystal's structure and ground state.", "The gap in r²SCAN is typically 20 to 30% too narrow, by our tests."], "caution": "Some of these results are doubtful; see the notes after them.", "structure": {"cell": {"a": 8.259, "b": 15.232, "c": 5.751}, "sites": [["Ca", "8d", 0.1426, 0.093, 0], ["Al", "8d", 0.0136, 0.294, 0.2713], ["B", "8d", 0.2368, 0.39, 0.5342], ["O", "8d", 0.0316, 0.2332, 0.018], ["O", "8d", 0.131, 0.0579, 0.5632], ["O", "8d", 0.1511, 0.3671, 0.7316], ["O", "8d", 0.1881, 0.3611, 0.3169]], "relaxed_in": "r²SCAN", "starting_structure": "a measured one from the Crystallography Open Database"}, "values": {"host_band_gap_eV": 6.59, "stable_charges": [1, -1], "further_charges_may_be_stable": true, "transition_levels": [{"charges": "+1/-1", "above_valence_band_eV": 5.06, "below_conduction_band_eV": 1.53}]}, "ground_state": {"method": "r²SCAN", "program": "our DFT code", "energy_above_hull_meV_per_atom": 10, "magnetic_order": "none"}, "notes_on_the_results": {"notes": ["VASP then ran HSE06 on three of the defect's structures and on the perfect cell, with the atoms held. Those are the states that were stable in r²SCAN or might become so, and the hybrid hasn't tested any other charge. The valence-band top is the perfect cell's highest level, moved by r²SCAN's step from its k-point to the true top, and the gap of 6.6 eV is HSE06's by our DFT code.", "As the Fermi level rises through the gap, the defect's charge goes from +1 to −1. (+1/−1) lies 5.06 eV above the valence-band top and 1.53 eV below the conduction-band bottom. It takes more than one electron at once, but there the charge 0 lies 0.06 eV higher, so near that a negative U isn't shown.", "Counting from the valence-band top, the study from r²SCAN's energies, in the same gap, has (+1/−1) at 4.98 eV.", "At a charge of +1, it has 4 O at 1.58 to 1.76 Å, where B had 3 O at 1.38 Å, and lies 0.8 Å off the site. At a charge of −1, it has 3 O at 1.69 to 1.71 Å, where B had 3 O at 1.38 Å, and lies 0.8 Å off the site.", "HSE06 often makes so wide a gap too narrow, by a few tenths of an eV or, in the widest, by over 2 eV, so levels may lie further from one edge or both than is given, and one just inside the true gap may be missed."]}, "run_times": {"this_property": ["Our DFT code, r²SCAN single point (28 atoms, 24 k-points): 9 s on 4 vCPUs (AMD EPYC).", "Our DFT code, HSE06 single point (28 atoms, 24 k-points): 47 s on 16 vCPUs (AMD EPYC).", "Our DFT code, r²SCAN single point with band energies (28 atoms, 48 k-points, bands at 4 k-points): 24 s on 4 vCPUs (AMD EPYC).", "Our DFT code, r²SCAN DFPT Γ-point phonons, permittivity and Born charges with their ground state (28 atoms, 24 k-points, further k-points of its own for the field's response): 74 s on 16 vCPUs (AMD EPYC).", "pydefect, finite-size charge corrections, 12 runs: 2 s each on 4 vCPUs, summing to 24 s.", "Its runs, timed or not, include those on the perfect crystal, and the semilocal search for the defect's structures."]}}